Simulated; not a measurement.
{"formula": "BaLa2In2O7", "space_group": "P4_2/mnm", "property": "infrared spectrum", "method": {"name": "r²SCAN, from the harmonic vibrations at Γ and the Born charges", "program": "dft", "known_error": "In our tests of r²SCAN on 200 measured infrared and Raman lines of 41 crystals, half of the frequencies were within 1.6% and nine in ten within 7%, soft ones worst, but no intensity was compared with a measurement."}, "notes": ["By symmetry, the optical modes are 11A1g + 6B1g + 11B2g + 19Eg, seen in Raman spectra alone; 10A2u + 20Eu, seen in infrared spectra alone; and 4A1u + 6A2g + 11B1u + 4B2u, seen in neither.", "Only a few kinds of bond are examined in naming a mode's motion, so it may also stretch others.", "The lines are at their harmonic, transverse frequencies. Stability away from Γ wasn't calculated. Intensities are areas, averaged over directions and for a mole of the formula as it's written. A relative one has the largest as 100, and is null where symmetry forbids the line. Brackets give the direction of the field that is absorbed. Only the main shares of the kinetic energy are given.", "The remaining notes are on the crystal's structure and ground state.", "The gap in r²SCAN is typically 20 to 30% too narrow, by our tests."], "structure": {"cell": {"a": 5.942, "c": 20.798}, "sites": [["Ba", "4f", 0.2421, 0.2421, 0], ["La", "8j", 0.2257, 0.2257, 0.1846], ["In", "8j", 0.2424, 0.2424, 0.3989], ["O", "4e", 0, 0, 0.0914], ["O", "4e", 0, 0, 0.3679], ["O", "4g", 0.2969, 0.7031, 0], ["O", "8h", 0, 0.5, 0.1131], ["O", "8j", 0.3136, 0.3136, 0.29]], "relaxed_in": "r²SCAN", "starting_structure": "a measured one from the Crystallography Open Database"}, "values": {"infrared_active_lines": 30, "strongest_line_cm-1": 260, "its_intensity_km_per_mol": 1609, "total_intensity_km_per_mol": 9714, "highest_polar_longitudinal_frequency_cm-1": 667, "lines": [{"frequency_cm-1": 45, "symmetry": "Eg", "relative_intensity": null, "raman_active": true, "kinetic_energy": "La 60%, In 26%"}, {"frequency_cm-1": 45, "symmetry": "Eu (⊥ c)", "relative_intensity": 0, "raman_active": false, "kinetic_energy": "Ba 50%, In 28%"}, {"frequency_cm-1": 63, "symmetry": "B1g", "relative_intensity": null, "raman_active": true, "kinetic_energy": "Ba 45%, O 42%"}, {"frequency_cm-1": 71, "symmetry": "A2g", "relative_intensity": null, "raman_active": false, "kinetic_energy": "Ba 60%, O 25%"}, {"frequency_cm-1": 71, "symmetry": "Eg", "relative_intensity": null, "raman_active": true, "kinetic_energy": "Ba 42%, La 29%, In 15%"}, {"frequency_cm-1": 72, "symmetry": "Eu (⊥ c)", "relative_intensity": 3, "raman_active": false, "kinetic_energy": "Ba 72%, La 21%"}, {"frequency_cm-1": 79, "symmetry": "B2g", "relative_intensity": null, "raman_active": true, "kinetic_energy": "La 64%"}, {"frequency_cm-1": 82, "symmetry": "Eg", "relative_intensity": null, "raman_active": true, "kinetic_energy": "La 33%, Ba 31%, In 21%"}, {"frequency_cm-1": 83, "symmetry": "B1u", "relative_intensity": null, "raman_active": false, "kinetic_energy": "In 43%, Ba 42%"}, {"frequency_cm-1": 85, "symmetry": "Eu (⊥ c)", "relative_intensity": 0, "raman_active": false, "kinetic_energy": "Ba 41%, La 37%"}, {"frequency_cm-1": 92, "symmetry": "A1g", "relative_intensity": null, "raman_active": true, "kinetic_energy": "Ba 73%"}, {"frequency_cm-1": 97, "symmetry": "B2g", "relative_intensity": null, "raman_active": true, "kinetic_energy": "Ba 76%"}, {"frequency_cm-1": 102, "symmetry": "B1g", "relative_intensity": null, "raman_active": true, "kinetic_energy": "Ba 51%, O 36%"}, {"frequency_cm-1": 106, "symmetry": "A2g", "relative_intensity": null, "raman_active": false, "kinetic_energy": "O 38%, Ba 37%, La 24%"}, {"frequency_cm-1": 111, "symmetry": "A2u (∥ c)", "relative_intensity": 16, "raman_active": false, "kinetic_energy": "Ba 78%"}, {"frequency_cm-1": 112, "symmetry": "A1u", "relative_intensity": null, "raman_active": false, "kinetic_energy": "La 85%"}, {"frequency_cm-1": 112, "symmetry": "B1u", "relative_intensity": null, "raman_active": false, "kinetic_energy": "La 76%, In 19%"}, {"frequency_cm-1": 117, "symmetry": "A1g", "relative_intensity": null, "raman_active": true, "kinetic_energy": "La 70%, Ba 19%"}, {"frequency_cm-1": 119, "symmetry": "B2u", "relative_intensity": null, "raman_active": false, "kinetic_energy": "La 81%"}, {"frequency_cm-1": 120, "symmetry": "Eg", "relative_intensity": null, "raman_active": true, "kinetic_energy": "In 77%"}, {"frequency_cm-1": 124, "symmetry": "Eu (⊥ c)", "relative_intensity": 1, "raman_active": false, "kinetic_energy": "O 58%, La 37%"}, {"frequency_cm-1": 124, "symmetry": "Eg", "relative_intensity": null, "raman_active": true, "kinetic_energy": "O 61%, La 18%"}, {"frequency_cm-1": 124, "symmetry": "B1g", "relative_intensity": null, "raman_active": true, "kinetic_energy": "La 72%, O 23%"}, {"frequency_cm-1": 128, "symmetry": "B1u", "relative_intensity": null, "raman_active": false, "kinetic_energy": "Ba 48%, In 40%"}, {"frequency_cm-1": 129, "symmetry": "Eu (⊥ c)", "relative_intensity": 5, "raman_active": false, "kinetic_energy": "La 42%, O 34%, In 16%"}, {"frequency_cm-1": 130, "symmetry": "A2u (∥ c)", "relative_intensity": 1, "raman_active": false, "kinetic_energy": "La 59%, In 37%"}, {"frequency_cm-1": 136, "symmetry": "Eg", "relative_intensity": null, "raman_active": true, "kinetic_energy": "La 48%, O 22%, In 15%"}, {"frequency_cm-1": 139, "symmetry": "B2g", "relative_intensity": null, "raman_active": true, "kinetic_energy": "La 66%, In 20%"}, {"frequency_cm-1": 139, "symmetry": "Eu (⊥ c)", "relative_intensity": 42, "raman_active": false, "kinetic_energy": "La 41%, In 39%, O 15%"}, {"frequency_cm-1": 144, "symmetry": "Eg", "relative_intensity": null, "raman_active": true, "kinetic_energy": "In 46%, La 35%, O 18%"}, {"frequency_cm-1": 144, "symmetry": "A2g", "relative_intensity": null, "raman_active": false, "kinetic_energy": "La 57%, O 42%"}, {"frequency_cm-1": 146, "symmetry": "A2u (∥ c)", "relative_intensity": 1, "raman_active": false, "kinetic_energy": "La 58%, In 34%"}, {"frequency_cm-1": 149, "symmetry": "Eu (⊥ c)", "relative_intensity": 0, "raman_active": false, "kinetic_energy": "La 55%, In 31%"}, {"frequency_cm-1": 158, "symmetry": "A1g", "relative_intensity": null, "raman_active": true, "kinetic_energy": "In 62%, La 19%, O 18%"}, {"frequency_cm-1": 162, "symmetry": "Eg", "relative_intensity": null, "raman_active": true, "kinetic_energy": "La 56%, In 38%"}, {"frequency_cm-1": 166, "symmetry": "A1u", "relative_intensity": null, "raman_active": false, "kinetic_energy": "O 88%"}, {"frequency_cm-1": 169, "symmetry": "A1g", "relative_intensity": null, "raman_active": true, "kinetic_energy": "La 60%, O 25%, In 15%"}, {"frequency_cm-1": 170, "symmetry": "B1u", "relative_intensity": null, "raman_active": false, "kinetic_energy": "La 78%, O 17%"}, {"frequency_cm-1": 176, "symmetry": "B2g", "relative_intensity": null, "raman_active": true, "kinetic_energy": "In 63%, La 23%"}, {"frequency_cm-1": 178, "symmetry": "Eu (⊥ c)", "relative_intensity": 0, "raman_active": false, "kinetic_energy": "In 61%, O 31%"}, {"frequency_cm-1": 197, "symmetry": "A1g", "relative_intensity": null, "raman_active": true, "kinetic_energy": "O 49%, In 34%, La 16%"}, {"frequency_cm-1": 198, "symmetry": "B2g", "relative_intensity": null, "raman_active": true, "kinetic_energy": "O 56%, In 27%, La 16%"}, {"frequency_cm-1": 200, "symmetry": "B1g", "relative_intensity": null, "raman_active": true, "kinetic_energy": "O 70%, In 29%"}, {"frequency_cm-1": 211, "symmetry": "Eu (⊥ c)", "relative_intensity": 6, "raman_active": false, "kinetic_energy": "O 93%"}, {"frequency_cm-1": 215, "symmetry": "B1u", "relative_intensity": null, "raman_active": false, "kinetic_energy": "O 43%, In 37%, La 18%"}, {"frequency_cm-1": 217, "symmetry": "B2u", "relative_intensity": null, "raman_active": false, "kinetic_energy": "O 79%, In 15%"}, {"frequency_cm-1": 217, "symmetry": "A2u (∥ c)", "relative_intensity": 29, "raman_active": false, "kinetic_energy": "In 43%, O 34%, La 22%"}, {"frequency_cm-1": 217, "symmetry": "Eu (⊥ c)", "relative_intensity": 37, "raman_active": false, "kinetic_energy": "O 76%, In 23%"}, {"frequency_cm-1": 223, "symmetry": "Eg", "relative_intensity": null, "raman_active": true, "kinetic_energy": "O 93%"}, {"frequency_cm-1": 226, "symmetry": "Eu (⊥ c)", "relative_intensity": 67, "raman_active": false, "kinetic_energy": "O 84%"}, {"frequency_cm-1": 231, "symmetry": "A2g", "relative_intensity": null, "raman_active": false, "kinetic_energy": "In 62%, O 38%"}, {"frequency_cm-1": 233, "symmetry": "A1g", "relative_intensity": null, "raman_active": true, "kinetic_energy": "O 76%"}, {"frequency_cm-1": 233, "symmetry": "A2u (∥ c)", "relative_intensity": 49, "raman_active": false, "kinetic_energy": "O 90%"}, {"frequency_cm-1": 235, "symmetry": "Eu (⊥ c)", "relative_intensity": 51, "raman_active": false, "kinetic_energy": "O 85%"}, {"frequency_cm-1": 237, "symmetry": "Eg", "relative_intensity": null, "raman_active": true, "kinetic_energy": "O 86%"}, {"frequency_cm-1": 240, "symmetry": "B2g", "relative_intensity": null, "raman_active": true, "kinetic_energy": "O 73%, In 22%"}, {"frequency_cm-1": 247, "symmetry": "A1u", "relative_intensity": null, "raman_active": false, "kinetic_energy": "In 69%, O 22%"}, {"frequency_cm-1": 248, "symmetry": "B2u", "relative_intensity": null, "raman_active": false, "kinetic_energy": "In 71%, O 19%"}, {"frequency_cm-1": 248, "symmetry": "B1u", "relative_intensity": null, "raman_active": false, "kinetic_energy": "O 48%, In 43%"}, {"frequency_cm-1": 254, "symmetry": "B2g", "relative_intensity": null, "raman_active": true, "kinetic_energy": "O 70%, In 28%"}, {"frequency_cm-1": 255, "symmetry": "A1g", "relative_intensity": null, "raman_active": true, "kinetic_energy": "O 60%, In 37%"}, {"frequency_cm-1": 256, "symmetry": "B1u", "relative_intensity": null, "raman_active": false, "kinetic_energy": "O 95%"}, {"frequency_cm-1": 257, "symmetry": "A2u (∥ c)", "relative_intensity": 8, "raman_active": false, "kinetic_energy": "O 79%, In 17%"}, {"frequency_cm-1": 260, "symmetry": "Eg", "relative_intensity": null, "raman_active": true, "kinetic_energy": "O 86%"}, {"frequency_cm-1": 260, "symmetry": "Eu (⊥ c)", "relative_intensity": 100, "raman_active": false, "kinetic_energy": "O 87%"}, {"frequency_cm-1": 270, "symmetry": "A2u (∥ c)", "relative_intensity": 58, "raman_active": false, "kinetic_energy": "O 72%, In 24%"}, {"frequency_cm-1": 272, "symmetry": "Eg", "relative_intensity": null, "raman_active": true, "kinetic_energy": "O 98%"}, {"frequency_cm-1": 276, "symmetry": "B1g", "relative_intensity": null, "raman_active": true, "kinetic_energy": "In 61%, O 30%"}, {"frequency_cm-1": 280, "symmetry": "Eu (⊥ c)", "relative_intensity": 0, "raman_active": false, "kinetic_energy": "O 97%"}, {"frequency_cm-1": 288, "symmetry": "A2g", "relative_intensity": null, "raman_active": false, "kinetic_energy": "O 67%, In 23%"}, {"frequency_cm-1": 290, "symmetry": "A1u", "relative_intensity": null, "raman_active": false, "kinetic_energy": "O 81%, In 18%"}, {"frequency_cm-1": 299, "symmetry": "A1g", "relative_intensity": null, "raman_active": true, "kinetic_energy": "O 84%"}, {"frequency_cm-1": 302, "symmetry": "B1g", "relative_intensity": null, "raman_active": true, "kinetic_energy": "O 99%"}, {"frequency_cm-1": 307, "symmetry": "B2g", "relative_intensity": null, "raman_active": true, "kinetic_energy": "O 88%"}, {"frequency_cm-1": 315, "symmetry": "B1u", "relative_intensity": null, "raman_active": false, "kinetic_energy": "O 95%"}, {"frequency_cm-1": 321, "symmetry": "A1g", "relative_intensity": null, "raman_active": true, "kinetic_energy": "O 98%"}, {"frequency_cm-1": 328, "symmetry": "B2u", "relative_intensity": null, "raman_active": false, "kinetic_energy": "O 88%"}, {"frequency_cm-1": 329, "symmetry": "A2g", "relative_intensity": null, "raman_active": false, "kinetic_energy": "O 91%"}, {"frequency_cm-1": 338, "symmetry": "Eg", "relative_intensity": null, "raman_active": true, "kinetic_energy": "O 98%"}, {"frequency_cm-1": 349, "symmetry": "Eu (⊥ c)", "relative_intensity": 6, "raman_active": false, "kinetic_energy": "O 98%"}, {"frequency_cm-1": 355, "symmetry": "A2u (∥ c)", "relative_intensity": 0, "raman_active": false, "kinetic_energy": "O 94%"}, {"frequency_cm-1": 355, "symmetry": "B2g", "relative_intensity": null, "raman_active": true, "kinetic_energy": "O 95%"}, {"frequency_cm-1": 411, "symmetry": "B1u", "relative_intensity": null, "raman_active": false, "kinetic_energy": "O 96%"}, {"frequency_cm-1": 415, "symmetry": "A1g", "relative_intensity": null, "raman_active": true, "kinetic_energy": "O 98%"}, {"frequency_cm-1": 421, "symmetry": "B2g", "relative_intensity": null, "raman_active": true, "kinetic_energy": "O 89%"}, {"frequency_cm-1": 425, "symmetry": "B1u", "relative_intensity": null, "raman_active": false, "kinetic_energy": "O 93%", "motion": "stretches In–O"}, {"frequency_cm-1": 429, "symmetry": "A1g", "relative_intensity": null, "raman_active": true, "kinetic_energy": "O 88%"}, {"frequency_cm-1": 434, "symmetry": "Eg", "relative_intensity": null, "raman_active": true, "kinetic_energy": "O 100%", "motion": "stretches In–O"}, {"frequency_cm-1": 437, "symmetry": "Eu (⊥ c)", "relative_intensity": 0, "raman_active": false, "kinetic_energy": "O 100%", "motion": "stretches In–O"}, {"frequency_cm-1": 450, "symmetry": "Eg", "relative_intensity": null, "raman_active": true, "kinetic_energy": "O 99%"}, {"frequency_cm-1": 457, "symmetry": "Eu (⊥ c)", "relative_intensity": 3, "raman_active": false, "kinetic_energy": "O 99%"}, {"frequency_cm-1": 524, "symmetry": "A2u (∥ c)", "relative_intensity": 45, "raman_active": false, "kinetic_energy": "O 97%", "motion": "stretches In–O"}, {"frequency_cm-1": 528, "symmetry": "Eg", "relative_intensity": null, "raman_active": true, "kinetic_energy": "O 96%", "motion": "stretches In–O"}, {"frequency_cm-1": 545, "symmetry": "Eu (⊥ c)", "relative_intensity": 30, "raman_active": false, "kinetic_energy": "O 95%", "motion": "stretches In–O"}, {"frequency_cm-1": 547, "symmetry": "Eg", "relative_intensity": null, "raman_active": true, "kinetic_energy": "O 95%", "motion": "stretches In–O"}, {"frequency_cm-1": 599, "symmetry": "B2g", "relative_intensity": null, "raman_active": true, "kinetic_energy": "O 92%", "motion": "stretches In–O"}, {"frequency_cm-1": 608, "symmetry": "Eu (⊥ c)", "relative_intensity": 40, "raman_active": false, "kinetic_energy": "O 94%", "motion": "stretches In–O"}, {"frequency_cm-1": 608, "symmetry": "Eg", "relative_intensity": null, "raman_active": true, "kinetic_energy": "O 94%", "motion": "stretches In–O"}, {"frequency_cm-1": 619, "symmetry": "A2u (∥ c)", "relative_intensity": 2, "raman_active": false, "kinetic_energy": "O 95%", "motion": "stretches In–O"}, {"frequency_cm-1": 632, "symmetry": "B1u", "relative_intensity": null, "raman_active": false, "kinetic_energy": "O 94%", "motion": "stretches In–O"}, {"frequency_cm-1": 666, "symmetry": "Eu (⊥ c)", "relative_intensity": 0, "raman_active": false, "kinetic_energy": "O 100%", "motion": "stretches In–O"}, {"frequency_cm-1": 673, "symmetry": "Eg", "relative_intensity": null, "raman_active": true, "kinetic_energy": "O 100%", "motion": "stretches In–O"}]}, "ground_state": {"method": "r²SCAN", "program": "dft", "energy_above_hull_meV_per_atom": 0, "magnetic_order": "none"}, "notes_on_the_results": {"notes": ["The Born charges, as means over directions and each element's atoms, are 2.78 for Ba, 4.03 for La, 3.35 for In and −2.51 for O. A line's dipole needn't follow from the mean Born charges, since their principal values run from −3.39 to −1.89 for O."]}, "run_times": {"this_property": ["r²SCAN DFPT Γ-point phonons, permittivity and Born charges with their ground state (48 atoms, 16 k-points, further k-points of its own for the field's response): 3.8 min on 16 vCPUs (AMD EPYC)."]}}